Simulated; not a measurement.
{"formula": "CsHg3F9", "space_group": "P6/mmm", "property": "optical response and colour of a metal", "method": {"name": "r²SCAN", "program": "dft", "known_error": "In our tests on 21 metals, its reflectance near 633 nm missed the measured one by 4 percentage points in the median, but by 19 to 28 in copper, TiN and AuAl₂, and in an earlier test by 38 in VN."}, "notes": ["The spectrum is that of independent particles, without local fields or spin–orbit coupling. The free electrons' damping isn't calculated, but taken as 0.1 eV. The transitions between bands are smeared by 0.1 eV, and their lifetimes, which would smooth peaks and dips, are left out.", "A reflectance is a flat surface's at normal incidence, and the colour is that of its mirror reflection in daylight. They and ε are means over polarisations. The film is free-standing and has that mean ε, and the sunlight is AM1.5G. The sphere is far smaller than the wavelength, and a value for a range is a mean over photon energy.", "The lowest plasmon is taken as the first energy at which ε₁ rises through zero with an ε₂ under 2, or under 5 if that zero is sharp. The strongest peak of energy loss can lie far higher."], "caution": "The crystal's structure or ground state is in some doubt; see the notes after the results.", "values": {"unscreened_plasma_energy_of_free_electrons_eV": 2.82, "least_unscreened_plasma_energy_over_polarisations_eV": 2.4, "polarisation_of_plasmon_and_onset": "along c", "lowest_plasmon_eV": 2.37, "interband_onset_eV": null, "width_of_clear_window_above_plasmon_eV": 2.38, "reflectance_percent": {"450 nm": 6, "550 nm": 19, "633 nm": 28, "650 nm": 29}, "permittivity_at_633_nm": {"ε1": 0.14, "ε2": 0.19}, "interband_ε2": {"0.5 eV": 7.0, "0.75 eV": 3.8, "1 eV": 1.6, "1.25 eV": 0.8, "1.5 eV": 0.21, "2 eV": 0.09, "3 eV": 0.75, "5 eV": 1.6}, "colour_CIELAB": {"L*": 50, "a*": 12, "b*": 34, "C*": 36}, "sunlight_absorbed_by_an_opaque_piece_percent": 52, "daylight_through_a_10_nm_film_percent": 96, "width_of_hyperbolic_range_eV": 0.51, "absorption_of_a_small_sphere_in_water_um2_per_um3": {"400 to 700 nm": 7.5, "700 to 1350 nm": 46}, "mean_interband_ε2_from_800_to_2500_nm": 2.3}, "structure": {"cell": {"a": 8.21, "c": 4.295}, "sites": [["Cs", "1a", 0, 0, 0], ["Hg", "3g", 0.5, 0, 0.5], ["F", "3f", 0.5, 0, 0], ["F", "6m", 0.1953, 0.3906, 0.5]], "relaxed_in": "r²SCAN", "starting_structure": "a calculated one from the Alexandria database"}, "ground_state": {"method": "r²SCAN", "program": "dft", "energy_above_hull_meV_per_atom": 37, "magnetic_order": "none"}, "notes_on_the_results": {"notes": ["The free electrons' plasma energy is 2.82 eV (2.4 across c and 3.5 along c). The plasmon is given for light polarised along c, where the crystal conducts best. With the transitions between bands, the lowest plasmon lies at 2.37 eV, where that polarisation's ε₁ rises through zero and ε₂, with the free electrons' part, is 0.31. By axis, the lowest plasmons are: 1.71 eV across c and 2.37 eV along c.", "Up to 8 eV, the mean ε₂ of the transitions between bands has local peaks of 1.1 at 2.8 eV and 1.7 at 5.1 eV. For light polarised along c, the ε₂ of the transitions between bands is already over 1 at 0.3 eV, the lowest energy that is looked at, so no onset is given. But it falls under 1 higher up. Counting only energies below 5 eV, it stays there longest from 1.32 eV, and that stretch ends at 4.74 eV. It stays under 1 from the plasmon up to 4.74 eV, which is a clear window of 2.38 eV.", "At 633 nm, by axis, ε is 0.88 + 0.16i across c and −1.3 + 0.23i along c. Depending on the polarisation, it reflects 0% across c and 84% along c, a contrast of 84 points.", "Between 0.5 and 5 eV, a small sphere of it in water absorbs with its most prominent peak at 1.62 eV, where its cross-section for each volume is 137 μm² per μm³ and ε is −3.5 + 0.42i for the polarisation that absorbs most. The sphere's plasmon needs ε₁ near −3.5 and a small ε₂.", "From 1.75 eV to 2.26 eV the crystal is hyperbolic: ε₁ is negative for one polarisation and positive for another, and in both larger in size than ε₂. The loss matters least at 1.97 eV, where ε is 0.91 + 0.17i across c and −1.3 + 0.23i along c. Its lower end is set by the positive ε₁, and just beyond it ε is 0.12 + 0.16i across c. Its upper end is set by the negative ε₁, and just beyond it ε is −0.24 + 0.26i along c.", "The remaining notes are on the crystal's structure and ground state.", "By the formula's charges, there are holes on its Hg or its anions, which r²SCAN may spread too far. So the real crystal may have moments or a gap, as most other salts with such holes do in our calculations."]}, "run_times": {"this_property": ["r²SCAN single point with independent-particle optics (13 atoms, 270 k-points, 140 bands, k·p interpolation between the k-points): 90 s on 4 vCPUs (Intel Xeon)."]}}